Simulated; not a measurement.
{"material": "amorphous Sb₂₇Si₁₂Se₆₁", "family": "selector and phase-change alloys", "design": {"base": "Se", "second": "Sb", "second_percent": 27, "third": "Si", "third_percent": 12, "fourth": null, "fourth_percent": 0}, "nominal_atomic_percent": {"Sb": 27.0, "Se": 61.0, "Si": 12.0}, "method": "A learned potential (a NEP) cooled 6 melts of about 100 atoms (starting temperature 1200 K) at 0.7 K/ps, under 0.3 GPa, and another, PET-MAD, annealed them. r²SCAN+rVV10 then relaxed each glass's atoms and volume at 0 K. The melts were cooled under a load, which was chosen to bring six trial glasses near their measured densities. So fast a quench leaves more disorder than a real glass has, and the composition may really crystallise or unmix. VASP then calculated the cells in r²SCAN+rVV10 at one k-point, without spin. A cell counts as relaxed if no force is over 0.15 eV/Å. A learned potential proposes how the ions follow a strain or a field, and directions in which it slides are pinned. That can leave one cell's modulus a fifth too high. The moduli are Voigt's averages, an upper bound. Neighbours are counted within 0.4 Å of the sum of their covalent radii but not across four-membered rings, and their means are over the atoms. The mean bond length averages each kind of bond's median. The formation energy is from the elements' crystals and molecules, whose runs had their own cutoff and k-meshes, with no correction. The electrons' responses are plain r²SCAN's. The spectrum is of independent electrons on a finer mesh, with the empty bands raised by HSE06's shift. Tauc's line is fitted where α is 100,000 to 400,000 per cm. The index is at 1550 nm, from that spectrum alone. The index leaves out the defects' absorption, below the Tauc gap or under 0.25 eV in r²SCAN. A nearly gapless cell's index can be a fifth from the others'.", "check_against_measurements": {"summary": "Against measurements on chalcogenide films and glasses, this method's mean error, and its root-mean-square error in a change, were: density 3% low and 4% (32 cases, and 1 with no value); Young's modulus 14% low and 20% (32 cases); index 7% high and 11% (18 cases); dielectric constant κ 4% high and 24% (8 cases, and 2 with no value); Tauc gap 22% low and 29% (27 cases). Over amorphous materials of all sorts, they were 1% high and 2% for 50 bond lengths, and 1% high and 13% for 53 coordination numbers. Between like materials the Tauc gap did no better than predicting no change. There were too few cases to judge dielectric constant κ. No formation energy or thermal conductivity was compared.", "properties": {"density": {"bar": "met", "least_change_taken_as_resolved": "10%"}, "Young's modulus": {"bar": "missed, with an error in a change of 20%, against a bar of 13% and 44% for predicting no change", "least_change_taken_as_resolved": "22%"}, "refractive index": {"bar": "missed, with an error in a change of 11%, against a bar of 3.5% and 22% for predicting no change", "least_change_taken_as_resolved": "13%"}, "mean bond length": {"bar": "missed, with an error in a change of 2.7% among films, against a bar of 2% and 22% for predicting no change", "least_change_taken_as_resolved": "4%"}, "mean coordination number": {"bar": "missed, with an error in a change of 13% (15% among films), against a bar of 10% and 69% for predicting no change", "least_change_taken_as_resolved": "17%"}}, "failed": {"Tauc gap, between like materials": "an error in a change of 29%, against a bar of 9% and 24% for predicting no change"}}, "remarks": ["Tauc's line is fitted to the cells' mean r²SCAN spectrum of independent electrons, raised by that much, where α is 100,000 to 400,000 cm⁻¹."], "density_g_per_cm3": {"mean": 4.587, "standard_error": 0.029, "cells": 6}, "youngs_modulus_gpa": {"mean": 16.9, "standard_error": 0.815, "cells": 6}, "refractive_index": {"mean": 2.837, "standard_error": 0.026, "cells": 4}, "static_dielectric_constant": {"mean": 17.485, "standard_error": 1.358, "cells": 4}, "tauc_gap_ev": {"mean": 1.636, "standard_error": 0.065, "cells": 4}, "mean_coordination": {"mean": 2.593, "standard_error": 0.009, "cells": 6}, "mean_bond_length_angstrom": {"mean": 2.517, "standard_error": 0.002, "cells": 6}, "formation_energy_ev_per_atom": {"mean": -0.27, "standard_error": 0.002, "cells": 6}, "reuss_lower_bound_on_youngs_modulus_gpa": 13.943, "neighbours": {"Sb": {"Sb": {"number": 0.259, "median_distance_angstrom": 2.953}, "Se": {"number": 2.895, "median_distance_angstrom": 2.641}}, "Se": {"Sb": {"number": 1.281, "median_distance_angstrom": 2.641}, "Si": {"number": 0.787, "median_distance_angstrom": 2.284}}, "Si": {"Se": {"number": 4.0, "median_distance_angstrom": 2.284}}}, "spectrum": {"note": "Near and below the gap it includes the defect states that so fast a quench leaves.", "photon_energy_ev": [0.6, 1.1, 1.6, 2.1, 2.6, 3.1, 3.6, 4.1, 4.6], "epsilon_2": [0.0, 0.239, 0.56, 2.13, 5.424, 8.479, 9.974, 10.162, 9.456]}, "notes_on_the_results": {"remarks": ["HSE06's highest filled and lowest empty levels at Γ, which may be a defect's, lie 0.90, 1.66, 1.49, 1.01 eV apart in the cells. It puts the six levels on each side of the gap 0.42 eV further apart, on average, than r²SCAN does.", "The cells' own indices are 2.814, 2.784, 2.907, 2.841, and those cells' mean density is 4.586 g/cm³."]}, "run_times": ["melt and quench on a learned NEP in LAMMPS, and an anneal on PET-MAD-S 1.6, 6 runs (98 to 102 atoms): 1,362 to 1,410 s each on 4 vCPUs (AMD EPYC).", "r²SCAN+rVV10 relaxation in VASP, 6 runs (98 to 102 atoms): 622 to 2,090 s each on 16 vCPUs (AMD EPYC, Intel Xeon).", "r²SCAN response to a field in VASP, 4 runs (98 to 102 atoms): 1,742 to 5,127 s each on 16 vCPUs (AMD EPYC, Intel Xeon).", "r²SCAN+rVV10 force constants in VASP, 4 runs (98 to 102 atoms): 689 to 1,058 s each on 16 vCPUs (AMD EPYC).", "r²SCAN+rVV10 elastic constants in VASP, 6 runs (98 to 102 atoms): 634 to 1,740 s each on 16 vCPUs (AMD EPYC, Intel Xeon).", "HSE06 levels in VASP, 4 runs (98 to 102 atoms): 146 to 321 s each on 16 vCPUs (AMD EPYC).", "r²SCAN optical spectrum in VASP, 4 runs (98 to 102 atoms): 624 to 1,029 s each on 16 vCPUs (AMD EPYC)."]}